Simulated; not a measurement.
{"formula": "Ba2Nb5O9", "space_group": "P4/mmm", "property": "dilute substitutional solute", "of": {"solute": "Ir"}, "method": {"name": "r²SCAN supercell, relaxed in a fixed cell and corrected for its strain", "program": "dft", "known_error": "In pure non-magnetic metals, plain r²SCAN missed 22 measured heats of solution by 0.13 eV on average and up to 0.5, 32 changes of volume by 0.6 Å³ and up to 3.8, with transition metals' the worst, and 18 bindings with a vacancy by 0.07 eV and up to 0.2, and all three heats at saturation were 0.3 to 0.7 eV too high; no compound was checked."}, "notes": ["One atom of Ir took the place of one of Nb or O or Ba in a supercell of 80 atoms that repeats every 9.3 Å, and the atoms were relaxed in the fixed cell. Each of eight unlike sites was calculated.", "An element's sites are numbered in the order in which the structure lists them."], "structure": {"cell": {"a": 4.179, "c": 12.246}, "sites": [["Ba", "2g", 0, 0, 0.1681], ["Nb", "1c", 0.5, 0.5, 0], ["Nb", "2e", 0, 0.5, 0.5], ["Nb", "2h", 0.5, 0.5, 0.337], ["O", "1b", 0, 0, 0.5], ["O", "2f", 0, 0.5, 0], ["O", "2h", 0.5, 0.5, 0.1606], ["O", "4i", 0, 0.5, 0.3273]], "relaxed_in": "r²SCAN", "starting_structure": "a measured one from the Crystallography Open Database"}, "values": {"replaces": "Nb", "site": ["Nb", "2e", 0, 0.5, 0.5], "heat_of_solution_from_its_element_eV": 2.96, "chemical_potential_of_the_replaced_atom_for_that_heat_from_its_element_eV": -0.64, "heat_of_solution_at_saturation_eV": 3.65, "change_of_volume_Å3_per_solute_atom": -3.5}, "ground_state": {"method": "r²SCAN", "program": "dft", "energy_above_hull_meV_per_atom": 0, "magnetic_order": "none"}, "notes_on_the_results": {"notes": ["Its heat of solution on Nb2 is 2.96 eV, counted from fcc Ir (space group Fm-3m). That is for the growth of the host that favours the solute most, with a chemical potential, counted from the element at 0 K, of −0.64 eV for Nb, in equilibrium with solid BaNb₈O₁₄ from the Materials Project and solid Ba₉Nb₁₀O₃₀ from the Materials Project. The heat would be 3.60 eV on O1, 3.99 eV on O2, 4.01 eV on Nb3, 4.17 eV on O4, 4.46 eV on O3, 5.11 eV on Ba and 5.26 eV on Nb1, in the growth that favours each. So those differences needn't be site preferences. The Ir prefers the site of Nb2 to that of O1 by 1.30 eV where the host is grown poorest in Nb or Ba, and the site of Nb2 to that of O1 by under 0.01 eV where it is poorest in O. At saturation the heat on Nb2 is 3.65 eV, with chemical potentials, counted from the elements at 0 K, of −0.69 eV for Ir and −0.64 eV for Nb, in equilibrium with solid NbIr₃ from the Materials Project, solid BaNb₈O₁₄ from the Materials Project and solid Ba₉Nb₁₀O₃₀ from the Materials Project. The higher the heat at saturation, the less dissolves.", "With the Ir on Nb2, relaxing moves the nearest atoms: 4 O by 0.03 Å inwards. The Ir stays on the site, and as nearest neighbours has 4 O at 2.07 Å. By the cell's stress and the host's bulk modulus, each atom of Ir would shrink the crystal by 3.5 Å³, or 26% of a mean atom's volume. The Ir has next to no moment.", "On O1 the Ir would change the volume by +11.3 Å³, ends 1.09 Å off the site, and has 4 Nb at 2.49 Å and 4 O at 2.50 Å. On O2 it would change the volume by +15.1 Å³, ends 0.60 Å off the site, and has 2 Nb at 2.36 Å, 2 O at 2.65 Å and 2 Ba at 2.80 Å. On Nb3 it would change the volume by −2.0 Å³, and has 5 O at 2.07 to 2.16 Å. On O4 it would change the volume by +14.0 Å³, ends 0.90 Å off the site, and has 3 Nb at 2.42 Å, 3 O at 2.52 to 2.60 Å and 1 Ba at 2.78 Å. On Ba it would change the volume by −3.1 Å³, ends 1.94 Å off the site, and has 2 O at 1.97 to 2.25 Å.", "No site between the atoms was calculated. Each cell was relaxed again after the Ir had been pushed 0.3 Å off its place, so that no symmetry could hold it. That lowered the cell's energy by 3.07 eV for the lone Ir on O1 and 0.06 eV for the lone Ir on O2, and the results above are for those forms. A lower form may still have been missed. Zero-point motion and the entropy of vibrations are left out."]}, "run_times": {"this_property": ["Choice of a supercell: 2 s on 16 vCPUs (AMD EPYC).", "r²SCAN single point, 23 runs: from 27 s (16 atoms, 720 k-points) to 7.8 min (80 atoms, 144 k-points, spin-polarised) on 16 vCPUs (AMD EPYC), summing to 72 min.", "r²SCAN relaxation in a fixed cell, 27 runs (80 atoms, 18 k-points): from 43 s (5 steps) to 5.0 min (20 steps) on 16 vCPUs (AMD EPYC), summing to 45 min.", "Together these used 31 vCPU-hours.", "Its runs, timed or not, include those on the perfect crystal, but not any shared ones behind its elements' energies and its competing phases."]}}